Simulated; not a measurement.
{"formula": "TiOCl", "space_group": "Pmmn", "property": "quasiparticle band gap", "method": {"name": "G₀W₀ from r²SCAN, without phonons or spin–orbit coupling, but for the values that name the coupling", "program": "VASP 6.6.1", "known_error": "In our tests on 16 magnetic insulators of 3d metals, G₀W₀ from r²SCAN missed the measured gap, mostly an optical one, by 0.35 eV on average and by 1.1 at worst, and was usually too narrow."}, "notes": ["The d orbitals of Ti are filled as in the ground state, but neither r²SCAN nor G₀W₀ has a U.", "Whether the gap is direct is judged in the zone of the magnetic cell, which is twice as large as the crystal's primitive cell and folds its bands.", "VASP gives the quasiparticle levels, in the ground state's magnetic order, and our own scripts extrapolate them in k-points and basis and interpolate them between k-points.", "The remaining notes are on the crystal's structure and ground state.", "r²SCAN+U+rVV10 can choose the wrong magnetic order, or give one to a crystal that really has none.", "A U can give moments to a compound with one d electron that really has none, as it does the metal SrVO₃, and VO₂, whose ions really pair."], "caution": "Some of these results are doubtful; see the notes after them.", "values": {"band_gap_eV": 1.83, "gap_type": "direct, or nearly so", "least_direct_gap_eV": 1.83, "numerical_error_eV": 0.2, "band_gap_with_spin_orbit_eV": 1.83, "band_gap_in_r²SCAN_eV": 0.34, "quasiparticle_weight_at_valence_top": 0.68, "quasiparticle_weight_at_conduction_bottom": 0.71}, "measured": ["Measured: band gap 1.8 eV (bulk).", "Measured: band gap 1.8 eV.", "Measured: band gap 2.0 eV (orthorhombic FeOCl type, optical spectroscopy).", "Measured: optical gap 2.0 eV (at an unstated temperature, by optical spectroscopy)."], "structure": {"origin_choice": 2, "cell": {"a": 3.414, "b": 3.774, "c": 7.973}, "sites": [["Ti", "2a", 0.25, 0.25, 0.1204], ["O", "2b", 0.25, 0.75, 0.0549], ["Cl", "2b", 0.25, 0.75, 0.6654]], "relaxed_in": "r²SCAN+U+rVV10 (U = 1.4 eV on Ti)", "starting_structure": "a measured one from the Crystallography Open Database"}, "ground_state": {"method": "r²SCAN+U+rVV10", "program": "our DFT code", "energy_above_hull_meV_per_atom": 0, "band_gap_eV": 1.39, "magnetic_order": "antiferromagnetic"}, "notes_on_the_results": {"notes": ["Other k-points, in another valley or along a flat band, lie so near an edge in energy that whether the gap is direct is too close to tell.", "By their charge within the atoms' spheres, the states at the top are 77% Ti d, and those at the bottom 78% Ti d. In these runs r²SCAN's own gap is 0.34 eV. The electrons' permittivity ε∞, in the RPA on r²SCAN's orbitals, is 4.1 on the finest mesh. The quasiparticles' weights Z are 0.68 at the top and 0.71 at the bottom.", "Convergence: meshes of 4 and 16 k-points, with the screening and the empty bands cut off at 100 eV, put the two edge states 1.81 eV apart. Extrapolating the mesh changes that by 0.00 eV, and extrapolating the basis by +0.01 eV. These steps are numerical, and only their sum is G₀W₀'s gap. The basis's effect was found by G₀W₀ from r²SCAN+U on a coarse mesh, in the chemical cell with parallel spins, with cutoffs of up to 400 eV, and carried to these states by a fit on their orbitals. The gap's numerical error is about ±0.20 eV, mostly from the basis.", "With spin–orbit coupling and the spins along c, the gap is 1.83 eV. The shifts are those of like states in PBEsol+U, at the edges' k-points and others near them in energy. They are found in a fixed potential, so any reordering of the d orbitals is left out. Self-consistent r²SCAN+U was tried first, but didn't finish, or didn't reach this state or find its like levels.", "The basis's effect was found from orbitals whose gap on the coarse mesh is 2.6 eV, far from r²SCAN's. In our tests on three fluorides of Cu and Cr with such a difference, that effect was wrong by up to 0.6 eV, in either direction. The numerical error allows only 0.15 eV for this."]}, "run_times": {"this_property": ["Our DFT code, r²SCAN+U+rVV10 single point with band energies (12 atoms, 180 k-points, bands at 3 k-points, spin-polarised): 20 s on 16 vCPUs (Intel Xeon)."]}}